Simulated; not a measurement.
{"formula": "CdGeP2", "space_group": "I-42d", "property": "core-level binding energy in X-ray photoemission", "of": {"line": "Cd 3d5/2"}, "method": {"name": "HSE06 without the valence electrons' spin–orbit coupling, with a core electron taken out of one atom in a supercell of 64 atoms, and the valence electrons relaxed (ΔSCF)", "program": "dft", "known_error": "In our tests without moments, this calculation in HSE06 put 15 measured lines of elements past Ti too low by 0.4 to 2.8 eV, so only differences between one element's crystals should be set against measurements."}, "notes": ["The hole leaves the supercell charged. The DFT code adds 0.17 eV for its periodic images, with the electrons' permittivity of 10.8 to 10.9 that it gives in r²SCAN.", "Counted from the valence band's top, an energy tells as much of that top as of the atom's charge, and a spectrum that is counted from the Fermi level would lie higher.", "The energies are the calculation's own, with no measured line to set their scale. In the supercell, the DFT code's search for a lower state of the electrons was off. Satellites, vibrations and surfaces are left out.", "The remaining notes are on the crystal's structure and ground state.", "The gap in r²SCAN is typically 20 to 30% too narrow, by our tests."], "values": {"binding_energy_from_the_valence_band_top_eV": 401.97, "counted_from": "the valence band's top"}, "structure": {"cell": {"a": 5.76, "c": 10.828}, "sites": [["Cd", "4a", 0, 0, 0], ["Ge", "4b", 0, 0, 0.5], ["P", "8d", 0.2834, 0.25, 0.125]], "relaxed_in": "r²SCAN", "starting_structure": "a measured one from the Crystallography Open Database"}, "ground_state": {"method": "r²SCAN", "program": "dft", "energy_above_hull_meV_per_atom": 0, "magnetic_order": "none"}, "notes_on_the_results": {"notes": ["The same calculation in plain r²SCAN gives 404.52 eV. Part of that difference is the core's own, and alike in all of the element's crystals."]}, "run_times": {"this_property": ["HSE06 single point (8 atoms, 72 k-points): 19 s on 16 vCPUs (AMD EPYC).", "r²SCAN DFPT permittivity and Born charges with their ground state (8 atoms, 5×5×5 k-mesh, 8×8×8 non-uniform k-mesh for the field's response in a reduced basis): 91 s on 16 vCPUs (AMD EPYC).", "pydefect, image-charge correction: 4 s on 4 vCPUs (AMD EPYC).", "HSE06 ΔSCF core-level binding energy from a ground state and a spin-polarised core-hole run (64 atoms, 9 k-points): 21 min on 32 vCPUs (AMD EPYC).", "r²SCAN single point (8 atoms, 72 k-points): 8 s on 4 vCPUs (AMD EPYC).", "r²SCAN ΔSCF core-level binding energy from a ground state and a spin-polarised core-hole run (64 atoms, 9 k-points): 62 s on 16 vCPUs (AMD EPYC).", "Together these used 12 vCPU-hours."]}}